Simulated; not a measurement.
{"formula": "FeRh5Cu2", "space_group": "I4/mmm", "property": "altermagnetism and spin splitting", "method": {"name": "r²SCAN", "program": "dft", "known_error": "Its classing of a given order agreed with a second analysis for all 137 antiferromagnets in our tests, so it is as sure as the calculated order and structure."}, "notes": ["In the calculated order, spins are opposed in half of the Fe–Fe pairs at 3.79 Å and in all at 5.35 Å. The real crystal's pattern can be another.", "The remaining notes are on the crystal's structure and ground state.", "r²SCAN puts the magnetic metals Cr, Fe and Co too low in energy beside many of their compounds, so one that has been made can seem unstable, most of all where that element is among its competing phases.", "r²SCAN can give a metal moments that are too large, or that the real one lacks, and can choose the wrong order."], "structure": {"cell": {"a": 3.785, "c": 14.622}, "sites": [["Fe", "2a", 0, 0, 0], ["Rh", "2b", 0, 0, 0.5], ["Rh", "8g", 0, 0.5, 0.1256], ["Cu", "4e", 0, 0, 0.2501]], "relaxed_in": "r²SCAN", "starting_structure": "a calculated one from the Alexandria database"}, "values": {"is_altermagnet": false, "largest_spin_moment_within_a_sphere_μB": 3.3}, "ground_state": {"method": "r²SCAN", "program": "dft", "energy_above_hull_meV_per_atom": 59, "magnetic_order": "antiferromagnetic"}, "notes_on_the_results": {"notes": ["It isn't an altermagnet, since a translation takes one spin's atoms to the other's, which makes the two spins' bands the same at every k-point. None of the orders that were searched is one."]}}